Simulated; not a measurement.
{"reaction": "MoHF3 → MoF2 + HF", "what": "Reductive elimination of H–F from trifluorohydridomolybdenum, in the gas", "about": "Each species is calculated as one uncharged molecule in vacuum, in its lowest form found, whatever its form in a real solid, liquid or vapour. Molecules are chosen to fill series, and some have never been made.", "series": ["Reductive elimination of H–F from MHF3, in the gas", "Reductive elimination of H–X from MoHX3, in the gas"], "method": {"program": "The DFT code, in Gaussian basis sets, with all electrons and scalar relativity (X2C).", "structures": "Shapes, conformers and spins were searched with the learned potential OrbMol-v2. The lowest few of each spin were then relaxed in PBE0-D3(BJ), which also gave the harmonic vibrations. That used x2c-TZVPPall on C and H, and the energies' basis on other atoms.", "energies": "Single points on those structures, each with a search for lower electronic states, in x2c-TZVPPall (quadruple zeta from K on) with added diffuse functions, and with no counterpoise correction. Open shells are unrestricted, and so is a singlet where that lowers it. Each species has the spin that is lowest in ωB97M-V, which is the main method. ωB97M(2) is a double hybrid. Its second-order term can fail badly for a partly filled d shell, above all in the first row.", "CCSD(T)": "On restricted Hartree–Fock orbitals, in x2c-TZVPPall, plus MP2's change on going to x2c-QZVPPall with added diffuse functions. Hf to Hg instead have cc-pwCVTZ-PP and cc-pwCVQZ-PP, with core potentials. The valence is correlated, with any shells just under it, and the rest is frozen. It isn't extrapolated to a complete basis.", "thermal_terms": "An ideal gas at 1 bar, of rigid rotors with PBE0-D3(BJ)'s unscaled harmonic vibrations. The entropy of modes under about 100 cm⁻¹ is damped by Grimme's formula. Only one conformer counts, so entropies and free energies of floppy molecules are rough. All the methods share these terms, and the spin–orbit shift.", "charges_and_bond_orders": "Intrinsic charges and spin populations come from the DFT code's own form of intrinsic atomic orbitals, and bond orders are Wiberg–Mayer indices in similar orbitals.", "spin_orbit_coupling": "Its shift is that of self-consistent two-component PBE0, in a triple-zeta basis with spin–orbit core potentials on heavy atoms. A light degenerate radical has its first-order lowering instead, and a free F, Cl or Br atom has its hydride's shift plus that lowering (an atom's from the DFT code's built-in PBE atom)."}, "check_against_measurements": "This reaction counts as unchecked, as the check had too few cases like it. On 16 measured enthalpies of reductive elimination (of H2, CH4, SiH4 or a halogen, mostly from groups 13 and 14), ωB97M-V is off by a mean of 11 kJ/mol (3.7%), and passes the marks that were set beforehand.", "check_of_the_search": "Of 139 random reactions that were searched again, with 2.5 times the effort and other random starts, 0 of 263 species and 2 of 32 saddles came out over 4 kJ/mol lower. The largest fall in a barrier was 41 kJ/mol (13%). The reaction enthalpies moved by a mean of 0.1 kJ/mol (0.04%). That leaves out 1 whose repeat hadn't ended.", "doubts": ["Some of these results are doubtful; see the notes after them."], "products_less_reactants": {"enthalpy_at_298_K_kJ_per_mol": {"ωB97M-V": 208.8, "PBE0-D3(BJ)": 201.6, "r²SCAN-D4": 226.6, "ωB97M(2)": 206.9, "CCSD(T)": 198.3}, "agreement": "The 5 values agree on its sign. They span 28 kJ/mol, or 14% of ωB97M-V's.", "its_parts_kJ_per_mol": {"ωB97M-V electronic energy": 204.7, "spin–orbit shift": -0.3, "PBE0-D3(BJ) zero-point energy": 0.2, "heating to 298 K": 4.1}, "PBE0-D3(BJ)_entropy_at_298_K_J_per_mol_K": 144, "ωB97M-V_Gibbs_energy_at_1_bar_kJ_per_mol": {"298 K": 166, "500 K": 137, "700 K": 108}, "D3(BJ)_dispersion's_part_of_PBE0's_value_kJ_per_mol": 3.2}, "barrier": {"path": "One step, in the reactant's spin, in which a hydrogen moves from the centre to the ligand, which leaves. No other mechanism was searched, and one may be faster. No saddle in the product's spin was searched, nor the crossing to it, so the real rate may be higher or lower by powers of ten.", "search": "It's the lowest found in 16 tries with the learned potential OrbMol-v2, refined in PBE0-D3(BJ). It was followed downhill to both sides in PBE0-D3(BJ) too.", "check_against_measurements": "This reaction counts as unchecked, as the check had too few cases like it. A check on 9 measured activation energies (of β-hydride elimination from alkyls of B, Al and Ga, and of the decay of SiH4, Si2H6 and GeH4) missed its marks, as only 5 gave a saddle in PBE0. With ωB97M-V added for such saddles, 9 of the same cases give one, and ωB97M-V is off by a mean of 10 kJ/mol (6.3%), and most on Si2H6, whose saddle lies under its products. Its changes between like molecules are 83% off, and too few are clear for a verdict.", "notes": ["The saddle is a triplet, and leads to products of that spin or to their complex. Reaching the quintet product needs a change of spin, and a saddle in that spin may lie lower."], "from_the_separate_reactants_to_the_saddle_without_tunnelling": {"enthalpy_at_298_K_kJ_per_mol": {"ωB97M-V": 270.6, "PBE0-D3(BJ)": 273.4, "r²SCAN-D4": 288.2, "ωB97M(2)": 278.9, "CCSD(T)": 278.5}, "agreement": "The 5 values agree on its sign. They span 18 kJ/mol, or 7% of ωB97M-V's.", "its_parts_kJ_per_mol": {"ωB97M-V electronic energy": 272.2, "spin–orbit shift": -0.3, "PBE0-D3(BJ) zero-point energy": -1.7, "heating to 298 K": 0.4}, "PBE0-D3(BJ)_entropy_at_298_K_J_per_mol_K": 21, "ωB97M-V_Gibbs_energy_at_1_bar_kJ_per_mol": {"298 K": 264, "500 K": 261, "700 K": 259}, "D3(BJ)_dispersion's_part_of_PBE0's_value_kJ_per_mol": 0.3}, "saddle_in_PBE0-D3(BJ)": {"imaginary_wavenumber_cm⁻¹": 344, "breaking": [{"bond": "Mo–H", "length_Å": 2.09, "order": 0.28}, {"bond": "Mo–F", "length_Å": 2.211, "order": 0.32}], "forming": [{"bond": "F–H", "length_Å": 0.998, "order": 0.54}], "moving_hydrogen's_intrinsic_charge_e": 0.38, "centre's_intrinsic_charge_e": 1.1, "atoms_Å": "Mo 0.000 0.000 0.000; H -0.518 -1.363 -1.498; F 1.123 1.464 -0.190; F -0.143 -0.976 1.567; F -1.448 -1.070 -1.284"}}, "rates": {"method": "Transition-state theory for this one path, with no tunnelling or recrossing. It's capped where the step or its reverse would outrun the collisions of hard spheres 5 Å across. No saddle in the product's spin was searched, nor the crossing to it, so the real rate may be higher or lower by powers of ten. It's the forward rate alone, in the high-pressure limit, so a small molecule at a reactor's pressure can be far slower, and a surface far faster. The rates aren't checked against measurements, and an error of 10 kJ/mol changes one 8-fold at 300 °C. The methods share their entropies, whose error can be tenfold too, and isn't in the spread.", "200 °C": {"log10_of_the_rate_per_s": {"ωB97M-V": -15.9, "PBE0-D3(BJ)": -16.2, "r²SCAN-D4": -17.8, "ωB97M(2)": -16.8, "CCSD(T)": -16.7}, "spread_across_methods_in_powers_of_ten": 1.9, "in_ωB97M-V": {"set_by": "the saddle", "ΔH_kJ_per_mol": 270, "log10_of_the_prefactor_of_exp(−ΔH/RT)_per_s": 13.9}}, "300 °C": {"log10_of_the_rate_per_s": {"ωB97M-V": -10.6, "PBE0-D3(BJ)": -10.9, "r²SCAN-D4": -12.2, "ωB97M(2)": -11.4, "CCSD(T)": -11.3}, "spread_across_methods_in_powers_of_ten": 1.6, "in_ωB97M-V": {"set_by": "the saddle", "ΔH_kJ_per_mol": 269, "log10_of_the_prefactor_of_exp(−ΔH/RT)_per_s": 13.9}}, "400 °C": {"log10_of_the_rate_per_s": {"ωB97M-V": -6.9, "PBE0-D3(BJ)": -7.2, "r²SCAN-D4": -8.3, "ωB97M(2)": -7.6, "CCSD(T)": -7.6}, "spread_across_methods_in_powers_of_ten": 1.4, "in_ωB97M-V": {"set_by": "the saddle", "ΔH_kJ_per_mol": 268, "log10_of_the_prefactor_of_exp(−ΔH/RT)_per_s": 13.9}}}, "species": [{"species": "MoHF3", "name": "trifluorohydridomolybdenum", "formula": "HF3Mo", "spin": "triplet", "⟨S²⟩_in_ωB97M-V": 2.008, "spins_tried": ["singlet", "triplet"], "electronic_energies_of_other_low_spins_over_this_one_kJ_per_mol": {"broken-symmetry singlet (a mixture of spins, with ⟨S²⟩ = 1.00 in ωB97M-V)": {"ωB97M-V": 38.1, "PBE0-D3(BJ)": 39.9, "r²SCAN-D4": 41.6, "ωB97M(2)": 38.3}}, "starts_relaxed": {"by the learned potential": 34, "by DFT, until clearly higher": 10}, "in_PBE0-D3(BJ)": {"bonds_to_the_centre": [{"ligand": "H", "count": 1, "distances_Å": {"Mo–H": 1.654}, "bond_order": 0.92, "relaxed_force_constant_N_per_m": 237, "ligand's_intrinsic_charge_e": -0.12}, {"ligand": "F", "count": 3, "distances_Å": {"Mo–F": 1.842}, "bond_order": 0.82, "relaxed_force_constant_N_per_m": 452, "ligand's_intrinsic_charge_e": -0.48}], "angles_degrees": {"F–Mo–F": [118], "F–Mo–H": [98]}, "centre's_charge_e": {"intrinsic": 1.56, "Bader": 2.15}, "centre's_intrinsic_spin_population": 1.9, "dipole_moment_D": 0.58, "highest_filled_level_eV": -7.46, "orbital_gap_eV": 4.96, "zero_point_energy_kJ_per_mol": 33.2, "entropy_at_298_K_J_per_mol_K": 321, "strongest_harmonic_infrared_bands_[cm⁻¹,km/mol]": [[169, 29], [457, 62], [690, 16], [712, 403], [2017, 71]], "atoms_Å": "Mo 0.000 0.000 0.000; H 0.767 -1.177 -0.873; F 1.135 1.393 -0.407; F 0.146 -0.786 1.660; F -1.628 -0.076 -0.858"}}, {"species": "MoF2", "name": "molybdenum difluoride", "formula": "F2Mo", "spin": "quintet", "⟨S²⟩_in_ωB97M-V": 6.006, "spins_tried": ["singlet", "triplet", "quintet"], "electronic_energies_of_other_low_spins_over_this_one_kJ_per_mol": {"broken-symmetry triplet (a mixture of spins, with ⟨S²⟩ = 2.48 in ωB97M-V)": {"ωB97M-V": 63.2, "PBE0-D3(BJ)": 74.5, "r²SCAN-D4": 68.7, "ωB97M(2)": 65.4}}, "starts_relaxed": {"by the learned potential": 30, "by DFT, until clearly higher": 9}, "in_PBE0-D3(BJ)": {"bonds_to_the_centre": [{"ligand": "F", "count": 2, "distances_Å": {"Mo–F": 1.871}, "bond_order": 0.79, "relaxed_force_constant_N_per_m": 399, "ligand's_intrinsic_charge_e": -0.54}], "angles_degrees": {"F–Mo–F": [133]}, "centre's_charge_e": {"intrinsic": 1.07, "Bader": 1.36}, "centre's_intrinsic_spin_population": 3.9, "dipole_moment_D": 2.08, "highest_filled_level_eV": -6.57, "orbital_gap_eV": 3.93, "zero_point_energy_kJ_per_mol": 8.6, "entropy_at_298_K_J_per_mol_K": 292, "strongest_harmonic_infrared_bands_[cm⁻¹,km/mol]": [[136, 9], [638, 62], [671, 213]], "atoms_Å": "Mo 0.000 0.000 0.000; F -1.753 -0.259 0.599; F 1.129 -0.985 -1.120"}}, {"species": "HF", "name": "hydrogen fluoride", "formula": "HF", "smiles": "F", "spin": "singlet"}], "notes_on_the_results": {"doubts": ["In ωB97M-V, the saddle is a mixture of spins (⟨S²⟩ is 2.30, against 2.00 for a pure triplet), and its energy isn't corrected for that.", "CCSD(T) is unsure for the saddle, whose T1 diagnostic is 0.041."]}, "run_times": ["search over shapes, conformers and spins, with the learned potential OrbMol-v2, 3 runs (2 to 5 atoms): 10 to 21 s each on 4 vCPUs (AMD EPYC).", "PBE0-D3(BJ) relaxations and vibrations, in the DFT code, 3 runs (2 to 5 atoms): 4 to 1,147 s each on 4 vCPUs (AMD EPYC).", "single points in four functionals, with PBE0's charges and bond orders, in the DFT code, 6 runs (2 to 5 atoms): 9 to 113 s each on 4 vCPUs (AMD EPYC).", "PBE0 single points without and with spin–orbit coupling, in the DFT code, 4 runs (2 to 5 atoms): 3 to 43 s each on 4 vCPUs (AMD EPYC).", "CCSD(T) in a triple-zeta basis, and MP2 in a quadruple-zeta one, in the DFT code, 2 runs (5 atoms): 114 to 346 s each on 8 vCPUs (AMD EPYC).", "CCSD(T) in a triple-zeta basis, and MP2 in a quadruple-zeta one, in the DFT code, 2 runs (2 to 3 atoms): 3 to 29 s each on 4 vCPUs (AMD EPYC).", "search for the saddle point, with the learned potential OrbMol-v2 (5 atoms): 35 s on 4 vCPUs (AMD EPYC).", "PBE0-D3(BJ) saddle search and vibrations, in the DFT code (5 atoms): 451 s on 4 vCPUs (AMD EPYC)."]}